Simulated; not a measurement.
{"material": "amorphous Sb₄₇Te₅₃", "family": "selector and phase-change alloys", "design": {"base": "Te", "second": "Sb", "second_percent": 47, "third": null, "third_percent": 0, "fourth": null, "fourth_percent": 0}, "nominal_atomic_percent": {"Sb": 47.0, "Te": 53.0}, "method": "One cell of this glass, which learned potentials quenched from the melt and DFT then relaxed. One cell's values scatter about the glass's. The melts were cooled under a load, which was chosen to bring six trial glasses near their measured densities. So fast a quench leaves more disorder than a real glass has, and the composition may really crystallise or unmix. VASP then calculated the cells in r²SCAN+rVV10 at one k-point, without spin. A cell counts as relaxed if no force is over 0.15 eV/Å. A learned potential proposes how the ions follow a strain or a field, and directions in which it slides are pinned. That can leave one cell's modulus a fifth too high. The moduli are Voigt's averages, an upper bound. Neighbours are counted within 0.4 Å of the sum of their covalent radii but not across four-membered rings, and their means are over the atoms. The mean bond length averages each kind of bond's median. The formation energy is from the elements' crystals and molecules, whose runs had their own cutoff and k-meshes, with no correction. The electrons' responses are plain r²SCAN's. The spectrum is of independent electrons on a finer mesh, with the empty bands raised by HSE06's shift. Tauc's line is fitted where α is 100,000 to 400,000 per cm. The index is at 1550 nm, from that spectrum alone. The index leaves out the defects' absorption, below the Tauc gap or under 0.25 eV in r²SCAN. A nearly gapless cell's index can be a fifth from the others'.", "check_against_measurements": {"summary": "Against measurements on chalcogenide films and glasses, this method's mean error, and its root-mean-square error in a change, were: density 3% low and 4% (32 cases, and 1 with no value); Young's modulus 14% low and 20% (32 cases); index 7% high and 11% (18 cases); dielectric constant κ 4% high and 24% (8 cases, and 2 with no value); Tauc gap 22% low and 29% (27 cases). Over amorphous materials of all sorts, they were 1% high and 2% for 50 bond lengths, and 1% high and 13% for 53 coordination numbers. Between like materials the Tauc gap did no better than predicting no change. There were too few cases to judge dielectric constant κ. No formation energy or thermal conductivity was compared.", "properties": {"density": {"bar": "met", "least_change_taken_as_resolved": "10%"}, "Young's modulus": {"bar": "missed, with an error in a change of 20%, against a bar of 13% and 44% for predicting no change", "least_change_taken_as_resolved": "22%"}, "refractive index": {"bar": "missed, with an error in a change of 11%, against a bar of 3.5% and 22% for predicting no change", "least_change_taken_as_resolved": "13%"}, "mean bond length": {"bar": "missed, with an error in a change of 2.7% among films, against a bar of 2% and 22% for predicting no change", "least_change_taken_as_resolved": "4%"}, "mean coordination number": {"bar": "missed, with an error in a change of 13% (15% among films), against a bar of 10% and 69% for predicting no change", "least_change_taken_as_resolved": "17%"}}, "failed": {"Tauc gap, between like materials": "an error in a change of 29%, against a bar of 9% and 24% for predicting no change"}}, "atoms_in_the_cell": {"Sb": 46, "Te": 52}, "density_g_per_cm3": 5.918, "youngs_modulus_gpa": 19.812, "mean_coordination": 2.633, "mean_bond_length_angstrom": 2.894, "formation_energy_ev_per_atom": 0.025, "refractive_index": 5.145, "tauc_gap_ev": 0.453, "bulk_modulus_gpa": 18.315, "shear_modulus_gpa": 7.506, "hse06_gap_between_levels_at_gamma_ev": 0.551, "failures": ["It gave no response to a field. Its gap in r²SCAN is under 0.25 eV, which is too narrow for a finite field."], "structure_from_the_learned_potential": {"cubic_cell_side_angstrom": 14.788, "positions_angstrom": {"Sb": [[11.186, 7.784, 1.811], [2.278, 11.336, 3.29], [1.101, 7.843, 11.507], [13.907, 2.892, 9.88], [0.779, 8.586, 0.759], [8.388, 5.935, 10.461], [14.623, 7.673, 7.675], [1.363, 0.387, 13.235], [12.582, 12.795, 10.144], [5.733, 0.457, 10.929], [9.755, 9.121, 12.013], [10.827, 11.5, 6.565], [4.74, 8.653, 14.531], [7.82, 13.204, 1.607], [0.871, 3.886, 6.238], [4.833, 2.888, 12.21], [10.48, 6.352, 12.489], [3.422, 0.396, 8.959], [0.974, 2.769, 2.385], [5.71, 7.663, 4.933], [4.448, 13.068, 12.5], [14.345, 6.881, 3.234], [9.927, 7.318, 6.253], [4.909, 3.669, 4.683], [11.977, 0.987, 6.859], [10.24, 14.544, 14.667], [6.648, 12.805, 9.28], [0.479, 13.378, 9.204], [5.657, 4.196, 9.738], [9.984, 8.072, 9.175], [0.293, 11.557, 6.928], [7.085, 8.871, 1.434], [4.392, 5.854, 13.754], [9.385, 2.516, 11.532], [11.643, 3.71, 3.946], [6.776, 11.608, 5.503], [2.117, 5.513, 2.54], [5.466, 8.946, 8.841], [8.549, 10.909, 14.648], [8.877, 0.972, 5.52], [13.614, 1.973, 13.852], [7.777, 2.85, 1.951], [4.056, 14.626, 1.866], [13.112, 9.208, 11.45], [12.707, 11.412, 14.766], [2.018, 10.013, 13.243]], "Te": [[1.879, 13.297, 5.276], [4.005, 11.88, 9.747], [5.581, 11.791, 2.832], [8.572, 5.021, 3.668], [12.54, 0.83, 11.473], [10.635, 10.615, 1.972], [6.11, 14.722, 14.682], [10.47, 14.026, 8.623], [13.42, 5.611, 5.631], [10.214, 1.36, 3.008], [2.17, 12.791, 0.838], [7.909, 10.397, 8.254], [14.389, 10.616, 2.497], [6.994, 8.115, 11.598], [6.554, 1.084, 3.839], [13.767, 1.835, 4.348], [12.72, 4.747, 1.562], [11.878, 9.036, 5.279], [10.685, 12.289, 12.825], [12.209, 6.544, 10.159], [5.102, 4.413, 1.942], [12.87, 14.06, 0.991], [3.92, 2.95, 7.828], [6.68, 11.405, 12.298], [2.016, 2.004, 10.993], [8.28, 8.858, 4.507], [12.673, 10.226, 8.775], [7.394, 3.902, 13.05], [14.644, 11.711, 12.387], [2.96, 5.753, 5.412], [3.881, 6.628, 11.073], [8.462, 14.703, 12.065], [9.333, 12.834, 4.525], [2.988, 1.993, 0.17], [13.797, 4.395, 12.339], [5.849, 14.034, 6.803], [1.84, 9.198, 9.119], [4.351, 9.837, 6.193], [10.632, 2.587, 14.433], [1.645, 5.642, 14.342], [12.892, 7.847, 14.282], [7.655, 2.214, 9.069], [8.446, 3.793, 6.202], [6.494, 6.581, 7.485], [3.427, 8.4, 2.229], [2.766, 1.817, 4.391], [13.03, 12.764, 5.375], [1.004, 5.282, 8.784], [14.778, 0.813, 7.608], [11.563, 3.453, 8.263], [8.792, 6.775, 0.509], [1.001, 8.617, 5.205]]}}, "structure_relaxed_by_dft": {"cubic_cell_side_angstrom": 15.086, "positions_angstrom": {"Sb": [[11.245, 7.87, 1.537], [2.258, 11.478, 3.283], [0.79, 8.154, 11.668], [14.301, 2.918, 10.356], [0.81, 8.488, 0.724], [8.687, 6.174, 10.238], [14.976, 7.905, 7.958], [1.128, 0.529, 13.715], [12.706, 13.091, 10.343], [5.857, 0.471, 11.08], [9.668, 9.418, 12.212], [10.962, 12.183, 6.829], [4.846, 8.779, 14.715], [7.813, 13.189, 1.573], [0.986, 4.139, 6.54], [5.233, 2.904, 12.637], [10.654, 6.697, 12.542], [3.198, 0.63, 9.395], [1.256, 2.591, 2.487], [5.954, 7.84, 5.091], [4.483, 13.388, 12.579], [14.119, 7.741, 3.985], [10.407, 7.385, 6.3], [4.979, 3.643, 4.898], [12.512, 1.164, 7.029], [10.699, 14.653, 0.515], [6.647, 13.254, 9.249], [0.331, 13.477, 9.298], [5.66, 4.381, 10.164], [10.237, 8.36, 9.093], [0.107, 11.853, 6.885], [7.17, 8.912, 1.318], [4.631, 5.93, 13.907], [9.485, 2.365, 11.297], [12.14, 3.933, 3.88], [7.06, 11.818, 5.621], [2.236, 5.394, 2.42], [5.748, 9.208, 8.99], [8.508, 10.974, 14.735], [8.798, 0.949, 5.565], [13.672, 2.33, 14.411], [8.446, 2.711, 1.831], [4.086, 14.735, 1.954], [13.321, 9.622, 11.605], [12.886, 11.62, 15.063], [1.889, 10.084, 13.564]], "Te": [[1.817, 13.488, 5.236], [3.989, 12.418, 9.737], [5.767, 11.773, 2.942], [8.704, 5.038, 3.463], [13.387, 0.651, 11.927], [10.566, 10.621, 1.845], [6.1, 14.756, 14.99], [10.527, 14.219, 8.829], [13.601, 5.71, 6.002], [10.609, 1.431, 3.158], [2.158, 13.0, 0.872], [8.139, 10.741, 8.534], [14.715, 10.606, 2.49], [7.186, 8.143, 11.649], [6.777, 1.132, 3.606], [14.016, 1.969, 4.649], [13.511, 4.743, 1.557], [12.177, 9.375, 5.347], [10.848, 12.834, 13.306], [12.493, 6.968, 10.282], [4.996, 4.698, 2.268], [13.397, 14.176, 1.198], [3.889, 3.125, 8.257], [6.575, 11.525, 12.426], [2.211, 2.12, 11.674], [8.545, 8.99, 4.772], [12.899, 10.582, 8.863], [7.865, 3.939, 13.083], [14.947, 11.953, 12.867], [3.096, 5.764, 5.548], [3.875, 6.547, 11.276], [8.465, 15.016, 12.253], [9.497, 13.131, 4.533], [3.129, 1.874, 0.362], [13.608, 4.541, 12.658], [6.052, 14.381, 6.703], [1.791, 9.53, 9.406], [4.577, 10.011, 6.34], [10.723, 2.149, 14.516], [1.923, 5.542, 14.57], [13.012, 8.038, 14.372], [7.707, 2.318, 9.056], [8.627, 3.921, 6.081], [6.659, 6.771, 7.703], [3.452, 8.511, 2.078], [2.908, 1.695, 4.612], [13.196, 13.288, 5.521], [1.036, 5.508, 9.055], [0.146, 0.839, 7.97], [12.025, 3.466, 8.668], [8.91, 6.878, 0.221], [1.228, 8.637, 5.511]]}}, "run_times": ["melt and quench on a learned NEP in LAMMPS, and an anneal on PET-MAD-S 1.6, 6 runs (98 to 102 atoms): 1,184 to 1,367 s each on 4 vCPUs (AMD EPYC).", "r²SCAN+rVV10 relaxation in VASP, 6 runs (98 to 102 atoms): 557 to 2,833 s each on 16 vCPUs (AMD EPYC, Intel Xeon).", "r²SCAN response to a field in VASP, with no result: 126 s on 16 vCPUs (AMD EPYC).", "r²SCAN+rVV10 elastic constants in VASP, 6 runs (98 to 102 atoms): 858 to 1,940 s each on 16 vCPUs (AMD EPYC).", "HSE06 levels in VASP, 4 runs (98 to 102 atoms): 143 to 239 s each on 16 vCPUs (AMD EPYC, Intel Xeon).", "r²SCAN optical spectrum in VASP, 4 runs (98 to 102 atoms): 782 to 979 s each on 16 vCPUs (AMD EPYC).", "r²SCAN response to a field in VASP, 3 runs (98 to 102 atoms): 2,809 to 7,006 s each on 16 vCPUs (AMD EPYC, Intel Xeon).", "r²SCAN+rVV10 force constants in VASP, 2 runs (98 to 102 atoms): 483 to 1,043 s each on 16 vCPUs (AMD EPYC)."]}